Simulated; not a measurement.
{"formula": "Sr2BiInO6", "space_group": "Pn-3", "property": "electric field gradients and quadrupole couplings", "method": {"name": "r²SCAN", "program": "dft", "known_error": "In our tests on 74 crystals, 83 quadrupole couplings of various elements lay typically 10% from the measured ones, and within 25% four times in five, though small ones can be far off."}, "notes": ["The gradients are for atoms at rest. Vzz is the tensor's principal value of largest size. A coupling is the size of eQVzz/h, for the isotope's tabulated quadrupole moment Q (Stone, IAEA, INDC(NDS)-0833, 2021, and for Bi arXiv:2503.19488). A site's number counts its element's sites in the structure's order. The gradients are calculated with harder PAW data than usual, which can change the gradients at elements other than Bi by about a tenth.", "Spin–orbit coupling is left out, which can move the gradients at and beside Bi and In. In our tests it moved some heavy elements' by next to nothing, and Bi's in Bi₂Se₃ by over half.", "The remaining notes are on the crystal's structure and ground state.", "The gap of an oxide of Zn, Cd, In or tetravalent Sn in r²SCAN is often half the real one."], "values": {"sites": {"Sr1": {"Vzz_1e21_V_per_m2": 0.0}, "Sr2": {"Vzz_1e21_V_per_m2": 13.7, "asymmetry": 0.12, "isotope": "87Sr", "quadrupole_coupling_size_MHz": 101, "highest_NQR_line_MHz": 16.8}, "Bi": {"Vzz_1e21_V_per_m2": -0.76, "asymmetry": 0.0, "Vzz_axis": "along ⟨111⟩", "isotope": "209Bi", "quadrupole_coupling_size_MHz": 7.77, "highest_NQR_line_MHz": 1.29}, "In": {"Vzz_1e21_V_per_m2": -0.49, "asymmetry": 0.0, "isotope": "115In", "quadrupole_coupling_size_MHz": 9.15, "highest_NQR_line_MHz": 1.52}, "O": {"Vzz_1e21_V_per_m2": 10.9, "asymmetry": 0.05, "isotope": "17O", "quadrupole_coupling_size_MHz": 6.72, "highest_NQR_line_MHz": 2.02}}}, "structure": {"origin_choice": 2, "cell": {"a": 8.305}, "sites": [["Sr", "2a", 0.25, 0.25, 0.25], ["Sr", "6d", 0.25, 0.75, 0.75], ["Bi", "4b", 0, 0, 0], ["In", "4c", 0.5, 0.5, 0.5], ["O", "24h", 0.0324, 0.5385, 0.7467]], "relaxed_in": "r²SCAN", "starting_structure": "a calculated one from the Materials Project"}, "ground_state": {"method": "r²SCAN", "program": "dft", "energy_above_hull_meV_per_atom": 30, "magnetic_order": "none"}, "notes_on_the_results": {"notes": ["Among the atoms of Bi, Vzz lies along 4 different directions.", "By Löwdin's projections, Bi's p orbital along the axis of Vzz holds 0.57 electrons, and the two across it 0.56 each on average. These counts move charge from anions to cations, so they compare only between sites with like neighbours, and to about 0.03 electron. In our tests an imbalance of under 0.2 electron followed the gradient poorly.", "The remaining notes are on the crystal's structure and ground state.", "The crystal lies 30 meV per atom above another structure of this formula, one from Alexandria in space group P2_1/c."]}, "run_times": {"this_property": ["r²SCAN single point with electric field gradients (40 atoms, 5×5×5 k-mesh, 800 eV cutoff): 28 s on 16 vCPUs (Intel Xeon).", "r²SCAN single point (40 atoms, 5×5×5 k-mesh): 20 s on 16 vCPUs (Intel Xeon).", "Together these used 13 vCPU-minutes."]}}